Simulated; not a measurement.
{"formula": "CsTlF2", "space_group": "C2/m", "property": "refractive index and optical absorption", "method": {"name": "r²SCAN by independent particles, moved to HSE06's gap, without excitons, local fields, phonons or spin–orbit coupling", "program": "dft", "known_error": "In our tests on 54 crystals with direct gaps over 1.2 eV, it missed the refractive index measured below the gap by 3% on average, while Abbe numbers were about a quarter too high, and absorption near the edge was often only half the measured."}, "notes": ["If p, d or f levels of Tl form a band edge, spin–orbit coupling mixes them, which can brighten a weak or forbidden transition, though not one that parity forbids, and can shrink the spread between polarisations.", "The onsets share the error of HSE06's gap. In our tests on ten halides of Tl or Pb, HSE06 without spin–orbit coupling missed the measured gap by 0.3 eV on average, either way.", "In our tests on five halides of Tl or Pb, HSE06's gap with the coupling was 0.4 to 1.0 eV narrower than the measured one.", "Coordinates of k are in the reciprocal axes of the conventional cell.", "The remaining notes are on the crystal's structure and ground state.", "Without spin–orbit coupling, the gap in r²SCAN of a halide of Tl or Pb is typically about 10% too narrow.", "With spin–orbit coupling a gap in r²SCAN is usually too narrow, so it needn't be nearer the real one than the gap without."], "caution": "Some of these results are doubtful; see the notes after them.", "values": {"refractive_index_at_long_wavelengths": 1.74, "electronic_permittivity": 3.03, "refractive_index_at_589_nm": 1.78, "refractive_index_at_589_nm_by_polarisation": {"at 44° from c": 1.77, "along b": 1.78, "at 16° from a": 1.79}, "birefringence_at_long_wavelengths": 0.023, "birefringence_at_589_nm": 0.029, "abbe_number": 27, "onset_of_direct_absorption_at_1_per_μm_eV": 4.86, "onset_above_band_gap_eV": 0.13, "onset_of_direct_absorption_at_10_per_μm_eV": 5.05, "direct_absorption_at_589_nm_per_μm": 0, "efficiency_of_an_ideal_solar_cell_0.5_μm_thick_by_direct_absorption_percent": 0.0}, "structure": {"cell": {"a": 13.175, "b": 5.541, "c": 6.197, "beta": 117.73}, "sites": [["Cs", "4i", 0.1154, 0, 0.3654], ["Tl", "4i", 0.3647, 0, 0.0975], ["F", "4i", 0.1512, 0, 0.8936], ["F", "4i", 0.3549, 0, 0.4654]], "relaxed_in": "r²SCAN", "starting_structure": "a calculated one from the Alexandria database"}, "ground_state": {"method": "r²SCAN", "program": "dft", "energy_above_hull_meV_per_atom": 11, "magnetic_order": "none"}, "notes_on_the_results": {"notes": ["Every transition is moved up by 0.59 eV, which makes the least direct gap 4.85 eV, as in HSE06. The band gap in HSE06 is 4.73 eV, and without phonons nothing is absorbed between the two.", "The transition across r²SCAN's least direct gap, at a point near k = (0, 0.46, 0), is weak: its Kane energy 2|p|²/m is 0.99 eV, as a mean over polarisations. The first transition at that point whose mean Kane energy is 1 eV or more lies 0.58 eV higher.", "Some polarisation reaches 1 per μm at 4.85 eV, and at 5.12 eV all of them do, a spread of 0.28 eV. The first polarisation lies at 14° from a and the last nearly perpendicular to the ab plane, 79° apart.", "Up to 12 eV, the mean ε₂, smoothed by 0.1 eV, has peaks of 3.6 at 5.9 eV, 3.3 at 7.1 eV, 1.8 at 10.2 eV and 1.8 at 11.5 eV.", "Spin–orbit coupling, which is left out, narrows the least direct gap by 0.17 eV, and may move the onsets by as much."]}, "run_times": {"this_property": ["HSE06 single point with band energies (8 atoms, 36 k-points, bands at 4 k-points): 9 s on 16 vCPUs (AMD EPYC).", "r²SCAN single point with independent-particle optics (8 atoms, 75 k-points, 73 bands, k·p interpolation between the k-points): 26 s on 4 vCPUs (AMD EPYC).", "r²SCAN single point with independent-particle optics (8 atoms, 75 k-points, 1 k-point for the optics, 19 empty bands): 10 s on 4 vCPUs (AMD EPYC).", "Together these used 4.8 vCPU-minutes."]}}